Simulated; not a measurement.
{"material": "amorphous Ge₃₈In₉Se₅₃", "nominal_atomic_percent": {"Ge": 38.0, "In": 9.0, "Se": 53.0}, "how_its_cells_were_made": "A learned potential (a NEP) cooled 6 melts of about 99 atoms (starting temperature 1200 K) at 0.7 to 2.1 K/ps, under 0.3 GPa, and another, PET-MAD, annealed them. VASP, in r²SCAN+rVV10 without spin, then relaxed each glass's atoms and volume at 0 K. The melts were cooled under a load, which was chosen to bring six trial glasses near their measured densities. So fast a quench leaves more disorder than a real glass has, and the composition may really crystallise or unmix.", "cells": 6, "density": {"method": "The volume that VASP's r²SCAN+rVV10 gave after the learned potential's quench.", "known_error": "It was about 4% under the measured density in 32 chalcogenide glasses and films.", "g_per_cm3": 4.98}, "thermal_conductivity": {"method": "Calculated by the harmonic theory of Allen and Feldman, in r²SCAN+rVV10 without spin, by our plane-wave PAW DFT code. That relaxed each cell's atoms again at its volume, to 0.003 eV/Å, and found its force constants by perturbation theory, at 300 eV and Γ. They were interpolated to 4×4×4 wavevectors, with the long-ranged forces of the Born charges. Those forces are left out in cells 5 and 6, where the filled and empty levels at that k-point, which may be a defect's, lie within 0.5 eV, and the levels there are smeared by 0.05 eV. A mode's diffusivity sums its couplings to the others by the heat flux, and we gave that sum's delta function a Gaussian's standard deviation of 0.39 to 0.43 meV, which is four spacings of the lower half of the modes. The modes have Bose–Einstein statistics, and the structure is frozen at every temperature. Anharmonicity, the long free paths of sound waves, any electrons' heat and a film's interfaces are left out.", "known_error": "It usually reads low, and it failed its check on changes. For about 35 chalcogenide glasses and films at room temperature, it gave a median of about 0.75 of the measured value, and 0.6 to 1.15 for eight in ten. Most bulk selenides read about 0.7, as did Ge₂Sb₂Te₅, the best-measured film, while one laboratory's films and two Te-rich glasses mostly read high. It followed the changes among bulk Ge–Ga–Se glasses, but among like tellurides it did worse than assuming none. Other temperatures are unchecked, and many such glasses soften or crystallise below 600 K.", "numerical_tests": "In tests on about ten chalcogenide cells, another k-point moved the value at 300 K by up to 4%, and the recommended 500 eV by about 1% at most. Leaving out the Born charges' forces lowered it by 2 to 6%. VASP's force constants, with our own sum, gave 7% more in one cell. Twice the atoms moved GeSe₂'s by −1 ± 3%.", "at_300_k_w_per_m_k": 0.205, "its_standard_error_over_the_cells": 0.005, "by_cell_at_300_k_w_per_m_k": {"1": 0.201, "2": 0.219, "3": 0.2, "4": 0.214, "5": 0.189, "6": 0.208}, "thermal_diffusivity_at_300_k_mm2_per_s": 0.138, "by_temperature_w_per_m_k": {"100 K": 0.181, "150 K": 0.195, "200 K": 0.201, "250 K": 0.204, "300 K": 0.205, "400 K": 0.207, "500 K": 0.208, "600 K": 0.208}}, "minimum_thermal_conductivity": {"method": "Cahill and Pohl's formula, for comparison, with the speeds of sound from Voigt's averages of VASP's r²SCAN+rVV10 elastic constants. For those a learned potential proposed how the ions follow a strain.", "known_error": "It reads high. For about 35 chalcogenides, the value at 300 K was a median 1.3 times the measured one, and 1.1 to 2.1 for eight in ten. Such cells' Young's moduli average about 14% under the measured ones, so the speeds are probably a little low.", "longitudinal_and_transverse_speeds_km_per_s": [2.85, 1.54], "at_300_k_w_per_m_k": 0.36, "at_high_temperature_w_per_m_k": 0.37}, "thermodynamics": {"method": "Our harmonic sums over the same r²SCAN+rVV10 modes of our DFT code, at constant volume.", "known_error": "They weren't checked against measurements. They leave out anharmonicity, expansion, the glass transition and the configurational entropy.", "heat_capacity_j_per_g_k": {"100 K": 0.225, "150 K": 0.265, "200 K": 0.284, "250 K": 0.293, "300 K": 0.299, "400 K": 0.305, "500 K": 0.307, "600 K": 0.309}, "vibrational_entropy_at_300_k_j_per_k_and_mole_of_atoms": 41.0, "zero_point_energy_mev_per_atom": 25.2}, "vibrations": {"method": "Our sums over the same harmonic r²SCAN+rVV10 modes and Allen–Feldman diffusivities of our DFT code, with the cells pooled. A participation ratio is 1 where all atoms share a mode's energy equally.", "known_error": "They weren't checked against measurements. In four cells of various glasses, VASP's wavenumbers agreed within about 5 cm⁻¹ (root mean square). So small a cell describes the lowest band poorly, and overstates a localised mode's participation ratio.", "columns": ["per cent of the modes", "their mean diffusivity in mm²/s", "per cent of the conductivity at 300 K", "their mean participation ratio at Γ", "per cent of the infrared intensity at Γ, by the Born charges of cells 1, 2, 3 and 4"], "by_wavenumber_per_cm": {"0 to 20": [1.4, 0.646, 6.7, 0.23, 0.3], "20 to 40": [6.7, 0.35, 17.8, 0.45, 2.1], "40 to 60": [10.3, 0.254, 19.8, 0.48, 3.7], "60 to 80": [11.5, 0.197, 17.0, 0.5, 5.0], "80 to 100": [10.4, 0.15, 11.6, 0.47, 4.8], "100 to 120": [8.3, 0.111, 6.8, 0.4, 5.7], "120 to 140": [5.9, 0.085, 3.7, 0.31, 8.2], "140 to 160": [6.9, 0.078, 3.9, 0.27, 14.3], "160 to 180": [7.5, 0.07, 3.8, 0.27, 14.2], "180 to 200": [8.4, 0.066, 3.9, 0.28, 14.6], "200 to 220": [7.3, 0.055, 2.8, 0.24, 9.5], "220 to 240": [4.8, 0.031, 1.0, 0.14, 6.2], "240 to 260": [4.3, 0.023, 0.7, 0.1, 4.6], "260 to 280": [3.8, 0.016, 0.4, 0.07, 3.4], "280 to 300": [2.0, 0.008, 0.1, 0.05, 2.7], "300 to 320": [0.4, 0.003, 0.0, 0.03, 0.6]}}, "dielectric_response": {"method": "Perturbation theory in r²SCAN+rVV10 by our DFT code, on one shifted k-point, with the ions' part from the harmonic modes at Γ. One soft mode can dominate that part in a cell, so these are medians over cells 1, 2, 3 and 4.", "known_error": "These weren't checked against measurements, and defect levels in a quenched cell's gap can inflate them. In 99 chalcogenide cells the electronic constant was a median 6% above that of a method in VASP, and the static one 9%. In cells 1, 2, 3 and 4, the program warned that the k-points may be too few for this response.", "electronic_dielectric_constant": 12.4, "static_dielectric_constant": 28.9, "mean_born_charges_e": {"Ge": 2.21, "In": 3.34, "Se": -2.17}}, "notes_on_the_results": {"remarks": ["1 of the 6 melts showed Bragg peaks at first, and ended amorphous only when cooled again, faster."]}, "run_times": ["r²SCAN+rVV10 relaxation, perturbation theory with a field and Allen–Feldman sums in our DFT code, 4 runs (96 to 101 atoms): 688 to 940 s each on 16 vCPUs (AMD EPYC).", "r²SCAN+rVV10 relaxation, perturbation theory and Allen–Feldman sums in our DFT code, 2 runs (99 to 101 atoms): 841 to 903 s each on 16 vCPUs (AMD EPYC)."]}